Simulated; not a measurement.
{"formula": "C9H14N3O10S3Sm", "space_group": "P-1", "property": "band gap", "method": {"name": "HSE06, without phonons or spin–orbit coupling", "program": "our DFT code", "known_error": "In our tests on crystals other than halides to which it gave 4 to 6 eV, HSE06 missed 14 measured band gaps by 0.4 eV on average, nearly always too narrow, and 28 edges of absorption by as much, either way."}, "notes": ["Real 4f levels can lie within the gap, and absorb light below it.", "Coordinates of k are in the reciprocal axes of the conventional cell.", "The remaining notes are on the crystal's structure and ground state.", "Sm is calculated as trivalent, with its 4f electrons held in the core, so their moment and levels are left out. Its PAW file is pslibrary's, regenerated with an added f projector that was set by agreement with VASP.", "Sm's empty 4f level may really lie below the conduction band, and narrow the gap."], "values": {"band_gap_eV": 4.47, "gap_type": "indirect", "valence_top_at": "zone-boundary point k = (0.5, 0.5, −0.5)", "conduction_bottom_at": "zone-boundary point k = (0, 0.5, 0)", "least_direct_gap_eV": 4.5, "least_direct_gap_at": "zone-boundary point k = (0, 0.5, −0.5)"}, "structure": {"cell": {"a": 8.259, "b": 8.904, "c": 11.533, "alpha": 100.28, "beta": 99.21, "gamma": 95.28}, "sites": [["N", "2i", 0.1161, 0.0482, 0.3215], ["N", "2i", 0.1127, 0.8877, 0.5872], ["N", "2i", 0.1224, 0.1361, 0.7064], ["H", "2i", -0.0073, 0.4203, 0.728], ["H", "2i", -0.0005, 0.7932, 0.9728], ["H", "2i", 0.0713, 0.2502, 0.1618], ["H", "2i", 0.0844, 0.5159, 0.1416], ["H", "2i", 0.2171, 0.7395, 0.495], ["H", "2i", 0.2028, 0.0848, 0.098], ["H", "2i", 0.2124, 0.8397, 0.874], ["H", "2i", 0.3639, 0.2115, 0.433], ["H", "2i", 0.354, 0.3243, 0.6783], ["H", "2i", 0.3633, 0.9578, 0.8594], ["H", "2i", 0.3431, 0.6502, 0.5534], ["H", "2i", 0.3322, -0.0096, 0.0417], ["H", "2i", 0.4087, 0.4065, 0.5026], ["H", "2i", 0.4389, 0.7046, 0.3308], ["Sm", "2i", 0.4743, 0.33, 0.0866], ["C", "2i", -0.0103, 0.4002, 0.8182], ["C", "2i", 0.0299, 0.9093, 0.2786], ["C", "2i", 0.0379, 0.1453, 0.3879], ["C", "2i", 0.164, 0.4315, 0.8916], ["C", "2i", 0.1883, 0.0279, 0.6398], ["C", "2i", 0.3325, 0.3267, 0.4269], ["C", "2i", 0.3763, 0.361, 0.3121], ["C", "2i", 0.4504, 0.2523, 0.7], ["C", "2i", 0.4843, 0.2666, 0.8337], ["O", "2i", 0.0046, 0.828, 0.898], ["O", "2i", 0.2082, 0.351, 0.9675], ["O", "2i", 0.2496, 0.5446, 0.8705], ["O", "2i", 0.2686, 0.3638, 0.2221], ["O", "2i", 0.29, 0.6625, 0.4743], ["O", "2i", 0.3201, 0.0852, 0.0948], ["O", "2i", 0.3337, 0.8615, 0.8851], ["O", "2i", 0.4604, 0.5996, 0.1043], ["O", "2i", 0.4575, 0.1568, 0.8849], ["O", "2i", 0.4708, 0.6209, 0.6928], ["S", "2i", 0.1228, 0.3349, 0.4471], ["S", "2i", 0.1309, 0.7816, 0.1905], ["S", "2i", 0.3905, 0.06, 0.6171]], "relaxed_in": "r²SCAN+rVV10", "starting_structure": "a measured one from the Crystallography Open Database"}, "ground_state": {"method": "r²SCAN+rVV10", "program": "our DFT code", "energy_above_hull_meV_per_atom": 144, "band_gap_eV": 3.6, "magnetic_order_without_4f_moments": "none"}, "run_times": {"this_property": ["Our DFT code, HSE06 single point with band energies (80 atoms, 8 k-points, bands at 4 k-points): 7.0 min on 32 vCPUs (AMD EPYC)."]}}